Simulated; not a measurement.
{"formula": "LiCaPuCl6", "space_group": "P-31c", "property": "refractive index and optical absorption", "method": {"name": "r²SCAN+rVV10 by independent particles, moved to HSE06's gap, without excitons, local fields, phonons or spin–orbit coupling", "program": "dft", "known_error": "We have no test on magnets, and in our tests on 54 other crystals with direct gaps over 1.2 eV, it missed the refractive index measured below the gap by 3% on average."}, "notes": ["Spin–orbit coupling, which is left out, splits a partly filled f shell, and may change the gap and this spectrum markedly.", "The onsets share the error of HSE06's gap. We have no test on such magnets, and in our tests on four magnetic dioxides of actinides HSE06 missed the measured gap by 0.3 eV on average.", "The remaining notes are on the crystal's structure and ground state.", "A partly filled 5f shell has several states in r²SCAN, and a calculation can end in one that is up to 0.1 eV per atom above the lowest, with another gap and another ranking of the magnetic orders.", "r²SCAN puts the filled 5f levels of plutonium too high and the empty ones too low, so the real gap may be much wider than r²SCAN's, as it was by 1.5 to 2 eV in our tests of three dioxides.", "With spin–orbit coupling a gap in r²SCAN+rVV10 is usually too narrow, so it needn't be nearer the real one than the gap without.", "r²SCAN+rVV10 can choose the wrong magnetic order, or give one to a crystal that really has none."], "caution": "Some of these results are doubtful; see the notes after them.", "values": {"refractive_index_at_long_wavelengths": 1.69, "electronic_permittivity": 2.87, "refractive_index_at_589_nm": 1.71, "refractive_index_at_589_nm_by_polarisation": {"across c": 1.72, "along c": 1.7}, "birefringence_at_long_wavelengths": 0.025, "birefringence_at_589_nm": 0.027, "abbe_number": 52, "onset_of_direct_absorption_at_1_per_μm_eV": 5.85, "onset_above_band_gap_eV": 2.21, "onset_of_direct_absorption_at_10_per_μm_eV": 6.13, "direct_absorption_at_589_nm_per_μm": 0, "efficiency_of_an_ideal_solar_cell_0.5_μm_thick_by_direct_absorption_percent": 0.1}, "structure": {"cell": {"a": 6.659, "c": 12.014}, "sites": [["Li", "2c", "1/3", "2/3", 0.25], ["Ca", "2b", 0, 0, 0], ["Pu", "2d", "2/3", "1/3", 0.25], ["Cl", "12i", 0.0187, 0.3506, 0.1274]], "relaxed_in": "r²SCAN+rVV10", "starting_structure": "a calculated one from the Alexandria database"}, "ground_state": {"method": "r²SCAN+rVV10", "program": "dft", "energy_above_hull_meV_per_atom": 44, "magnetic_order": "ferromagnetic", "kind_of_order_is_decided_in_this_method": false}, "notes_on_the_results": {"notes": ["Every transition is moved up by 2.55 eV, which makes the least direct gap 3.67 eV, as in HSE06. The band gap in HSE06 is 3.64 eV, and without phonons nothing is absorbed between the two.", "The transition across r²SCAN+rVV10's least direct gap, at M, is forbidden or nearly so: its Kane energy 2|p|²/m is under 0.01 eV. No transition at that point up to 3.0 eV higher has a mean Kane energy of 1 eV.", "Direct absorption that is under 1 per μm, but can still matter in a thick piece, begins at the least direct gap of 3.67 eV.", "Some polarisation reaches 1 per μm at 5.84 eV, and at 6.00 eV all of them do, a spread of 0.16 eV. By axis, it is first reached at 5.85 eV across c and 5.88 eV along c.", "Up to 11 eV, the mean ε₂, smoothed by 0.1 eV, has peaks of 1.2 at 6.5 eV, 0.91 at 7.0 eV and 4.1 at 10.1 eV.", "The shift exceeds the gap that it corrects, so the strength of the absorption near the edge is uncertain. Where that absorption is strong, the index is uncertain too, even at long wavelengths. In a magnet one shift for all transitions is crude, and those within an ion's own shell, which colour many such crystals, are missing. Its magnetic order, with its orbitals, has less symmetry than the given structure, and so adds to any difference between polarisations. Domains, or warmth, would average that part out. With Pu, spin–orbit coupling could lower the edge by anything from almost nothing to about 1.2 eV, and no value from this spectrum is corrected for that. If p, d or f levels of Pu form a band edge, spin–orbit coupling mixes them, which can brighten a weak or forbidden transition, though not one that parity forbids, and can shrink the spread between polarisations. r²SCAN+rVV10 misplaces the f levels of Pu, so the transitions from or to them are unreliable.", "The remaining notes are on the crystal's structure and ground state.", "The ground state's moments on plutonium are the spins alone, without the orbital moments that spin–orbit coupling brings. The real moments on plutonium, and their order, may be quite different, or they may vanish.", "The magnetic order is undecided, since the lowest states are too close to rank with confidence.", "A distortion to a lower symmetry strains the crystal by up to 0.5%, which is averaged out in the structure that is given."]}, "run_times": {"this_property": ["HSE06 single point with band energies, 2 runs (18 atoms, 18 k-points, bands at 4 k-points, spin-polarised): 8.6 to 9.6 min each on 16 vCPUs (Intel Xeon).", "PBEsol+U single point, 2 runs (18 atoms, 12 k-points, spin-polarised): 20 to 43 s each on 4 vCPUs (Intel Xeon).", "PBEsol+U search for the lowest filling of the orbitals (18 atoms, 12 k-points, spin-polarised, light settings): 96 s on 4 vCPUs (Intel Xeon).", "r²SCAN+rVV10 single point with independent-particle optics, 2 runs (18 atoms, 108 k-points, spin-polarised): 2.2 min (1 k-point for the optics, 62 empty bands) and 16 min (118 empty bands, k·p interpolation between the k-points) on 16 vCPUs (Intel Xeon).", "Together these used 10 vCPU-hours."]}}